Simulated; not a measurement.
{"material": "amorphous SiO₂/largely crystalline HfO₂ with an oxide layer of 50% Gd and 50% Y", "family": "dipole layers between amorphous silica and largely crystalline hafnia", "design": {"dopant": "Y", "codopant": "Gd", "share": 50}, "added_cations_1e14_per_cm2": {"Gd": 3.63, "Y": 3.63}, "method": "Learned potentials made this structure. NEP89 quenched the two films, and PET-MAD relaxed them, and then, with every mass set to 25 u, melted the middle of the stack at 5000 K, held it at 3200 K for 4.5 ps, cooled it to 1400 K in 9 ps and then to 100 K, and relaxed it. r²SCAN in VASP at 420 eV (PAW, Γ point, dipole correction) then relaxed it for up to 12 steps, towards 0.12 eV/Å. Atoms tagged 0 stayed where the potentials put them, and those tagged 2 moved as one body. A threshold shift is the vacuum step of a blank, which is the same stack with a layer of HfO₂, less this stack's. The learned potential is poor for open 4f shells, so it melted Y in place of Gd, and only the DFT relaxation tells the two apart. There Gd is trivalent, with its 4f electrons held in the core, so their levels are left out of the gap. Our DFT code has no PAW file of Eu, Gd or Yb with 4f in the core, so VASP calculated these cells. The undoped ones are our DFT code's.", "check_against_measurements": "This method missed its check: for six elements, differences between mean shifts were 0.32 V off, where 0.25 was allowed and predicting no change gives 0.44. That supports a large change's direction, and not its size. The other quantities are unchecked. Measured with Gd alone, in other stacks: about −0.35 V from a cap of unknown dose, though +0.11 V without the gate's silicon overlayer (Caraveo-Frescas et al., Applied Physics Letters, 2012). Measured with Y alone, in other stacks: −0.14 V for 0.1 nm of its oxide, and −0.22 V for 0.7 nm (Zheng et al., IEEE Transactions on Electron Devices, 2022).", "limits": "There is no silicon channel, gate metal or fixed charge, and the layer was put at the interface by hand. The potentials have no explicit long-range electrostatics. PET-MAD's energies favour large dipoles more than r²SCAN's do, so it probably exaggerates differences between layers. The slab's free faces can set its gap. The melt's height is fixed by an assumed volume for each oxide, which the added thickness mostly repeats.", "note": "This is one small glass. Its step scatters from glass to glass by 0.6 to 1.2 V, depending on the layer, so only the mean of many is a prediction. A state's shares are of its weight inside VASP's PAW spheres, and another division would give other shares.", "zero_of_the_shifts": "The blank only adds HfO₂ to HfO₂, which should shift nothing, yet its vacuum step lies 0.26 ± 0.05 V from that of the stack with no layer, for an unknown cause. So the zero of these shifts is unsure by about that much, and those from the blank were mostly more negative than the measured ones.", "threshold_shift_of_all_cells_V": {"mean": -0.5, "standard_error": 0.072, "cells": 128, "mean_from_the_stack_with_no_layer": -0.236}, "r2SCAN": {"vacuum_step_hafnia_less_silica_eV": -1.746, "slab_gap_eV": 3.831, "highest_filled_state_shares": {"Si": 0.0, "O": 0.92, "Hf": 0.01, "Gd": 0.05, "Y": 0.02}, "lowest_empty_state_shares": {"Si": 0.0, "O": 0.16, "Hf": 0.83, "Gd": 0.01, "Y": 0.01}, "threshold_shift_V": 0.341, "largest_force_left_eV_per_angstrom": 0.264, "dopants": {"Gd": {"effective_coordination_number": 5.19, "oxygen_bond_angstrom": 2.298, "share_of_its_oxygens_on_Si": 0.5, "share_of_its_oxygens_on_Hf": 0.5}, "Y": {"effective_coordination_number": 4.87, "oxygen_bond_angstrom": 2.242, "share_of_its_oxygens_on_Si": 0.56, "share_of_its_oxygens_on_Hf": 0.44}}, "Si_O_Si_bridges": 40, "oxygens_on_one_Si": 16, "O_O_bonds": 0}, "structure_from_the_learned_potentials": {"cell_angstrom": [10.5, 10.5, 29.0], "elements": "Si O Si O O Si Si O Si O O O O Si O Si O O O O Si O Si O O Si Si Si O O O O Si O O Si O O O Si O O O Si O Si O O O O O O O Si Si O O O O O O O Si Si Si O Si O O Si O O O Hf O O O Hf Hf O Hf O O O O O O O O O O Hf O O O Hf O O O Hf O O O O O Hf O O O Hf O Hf O Hf Hf O Hf O O O O O Hf Hf O Hf Hf O O O Hf O Hf Hf O O Hf O O O Hf O Hf Hf O Gd O Gd O Y Y O O O Gd O O Y O Gd O Y O O", "tags": "00001100011011111111101000011110101011010100110101001100111000000000110012211121221212212221111111212211222122122122121112221111221221122122211111111111111111111111", "positions_angstrom": [[4.75, 7.036, 8.567], [2.42, 5.132, 5.821], [0.911, 1.338, 6.086], [9.968, 1.146, 5.317], [8.094, 0.875, 11.879], [7.261, 5.589, 9.247], [4.015, 5.354, 6.199], [6.361, 6.863, 8.777], [9.177, 10.267, 5.75], [10.036, 7.912, 9.475], [4.689, 1.502, 11.863], [8.077, 5.046, 7.92], [0.463, 2.466, 12.157], [3.842, 0.561, 10.853], [7.631, 6.98, 13.768], [9.106, 7.569, 10.732], [3.019, 4.394, 10.274], [8.246, 6.265, 10.383], [4.455, 0.845, 9.336], [2.03, 8.726, 9.586], [1.801, 4.727, 9.322], [4.184, 5.686, 7.808], [3.088, 8.205, 10.751], [8.884, 2.545, 8.032], [4.571, 6.675, 5.411], [6.017, 2.934, 6.174], [1.333, 4.062, 6.415], [7.56, 2.215, 11.095], [2.4, 7.454, 11.961], [5.956, 3.208, 14.895], [3.998, 9.488, 11.192], [9.097, 10.41, 7.39], [10.184, 3.688, 11.384], [2.568, 8.235, 5.43], [2.244, 0.865, 11.14], [8.727, 3.839, 7.059], [10.42, 10.275, 12.078], [6.9, 1.511, 9.77], [7.56, 3.459, 5.969], [7.152, 7.091, 15.329], [10.188, 4.301, 6.421], [6.795, 2.981, 12.303], [1.618, 2.688, 5.58], [0.97, 7.788, 8.783], [1.549, 6.283, 8.907], [9.127, 10.416, 11.087], [4.386, 8.223, 7.507], [8.823, 3.13, 10.722], [6.209, 0.022, 7.426], [9.705, 0.633, 9.779], [0.701, 8.116, 7.248], [10.209, 9.089, 5.23], [0.458, 4.328, 10.149], [1.112, 0.949, 12.313], [6.171, 10.5, 5.796], [0.667, 1.459, 7.686], [6.368, 4.493, 9.981], [4.748, 4.808, 13.172], [4.132, 7.198, 10.021], [5.818, 1.536, 5.335], [7.659, 10.104, 5.22], [1.819, 3.884, 7.936], [4.148, 8.184, 5.884], [5.887, 1.155, 8.536], [1.2, 8.951, 5.944], [4.926, 4.071, 5.781], [9.696, 1.158, 8.276], [5.078, 9.391, 5.295], [7.513, 5.547, 15.804], [4.476, 3.915, 14.466], [1.77, 10.483, 5.956], [5.759, 2.565, 7.745], [9.456, 3.652, 14.946], [4.421, 2.492, 23.356], [0.421, 9.496, 21.767], [9.611, 2.123, 19.372], [5.621, 2.644, 18.401], [5.906, 9.48, 19.541], [7.087, 7.742, 22.253], [2.632, 9.816, 17.295], [4.424, 5.991, 23.355], [3.278, 0.743, 23.777], [7.862, 1.546, 17.223], [5.72, 7.741, 23.725], [0.682, 6.45, 17.052], [0.423, 5.994, 21.767], [5.671, 9.495, 21.769], [4.323, 8.333, 18.912], [0.468, 4.242, 23.722], [8.197, 2.492, 21.964], [8.199, 5.992, 21.962], [0.912, 2.644, 19.221], [5.647, 7.49, 15.726], [8.201, 8.159, 15.965], [7.151, 4.077, 20.266], [4.11, 6.066, 19.774], [5.731, 5.831, 18.592], [10.028, 10.029, 16.245], [8.527, 4.242, 23.775], [0.89, 6.431, 19.175], [5.668, 2.493, 21.768], [3.279, 7.743, 23.776], [1.247, 4.448, 19.983], [2.323, 7.556, 20.222], [0.418, 2.491, 21.764], [9.673, 2.491, 23.352], [3.277, 4.243, 23.78], [1.851, 0.939, 19.916], [5.719, 4.241, 23.725], [9.675, 9.491, 23.355], [6.839, 0.824, 20.094], [9.672, 5.991, 23.352], [0.471, 0.743, 23.724], [7.577, 5.851, 19.502], [1.836, 4.242, 22.251], [2.949, 9.493, 21.965], [0.959, 8.677, 16.519], [5.671, 5.992, 21.768], [6.987, 7.775, 20.11], [7.974, 4.237, 18.011], [0.804, 8.512, 18.553], [8.529, 0.744, 23.78], [4.423, 9.493, 23.354], [7.086, 0.742, 22.254], [0.393, 7.859, 14.675], [2.54, 9.519, 19.272], [4.526, 8.988, 16.485], [4.268, 0.288, 19.657], [2.946, 2.493, 21.966], [2.95, 5.991, 21.965], [4.66, 2.26, 20.006], [5.719, 0.744, 23.726], [1.836, 0.742, 22.25], [2.54, 5.869, 16.272], [3.946, 4.12, 20.081], [8.198, 9.493, 21.971], [1.838, 7.742, 22.251], [6.324, 9.621, 17.578], [8.529, 7.74, 23.779], [0.47, 7.744, 23.723], [7.085, 4.242, 22.251], [9.432, 6.172, 18.977], [8.026, 10.259, 16.428], [7.748, 2.367, 18.996], [4.763, 10.332, 15.189], [7.919, 4.558, 13.674], [2.809, 5.859, 18.301], [0.996, 6.411, 13.111], [1.422, 0.852, 13.865], [6.038, 4.233, 16.96], [1.159, 2.753, 14.892], [0.892, 3.238, 17.257], [9.88, 4.785, 12.522], [1.578, 4.991, 14.779], [9.138, 8.756, 13.839], [3.39, 2.752, 14.369], [8.322, 9.018, 10.968], [4.788, 3.84, 11.24], [9.862, 7.457, 12.139], [9.638, 4.778, 16.725], [7.614, 0.014, 14.549], [5.748, 1.165, 13.862], [4.213, 4.814, 15.844], [2.883, 7.743, 15.891]]}, "structure_after_r2SCAN": {"cell_angstrom": [10.5, 10.5, 29.0], "elements": "Si O Si O O Si Si O Si O O O O Si O Si O O O O Si O Si O O Si Si Si O O O O Si O O Si O O O Si O O O Si O Si O O O O O O O Si Si O O O O O O O Si Si Si O Si O O Si O O O Hf O O O Hf Hf O Hf O O O O O O O O O O Hf O O O Hf O O O Hf O O O O O Hf O O O Hf O Hf O Hf Hf O Hf O O O O O Hf Hf O Hf Hf O O O Hf O Hf Hf O O Hf O O O Hf O Hf Hf O Gd O Gd O Y Y O O O Gd O O Y O Gd O Y O O", "tags": "00001100011011111111101000011110101011010100110101001100111000000000110012211121221212212221111111212211222122122122121112221111221221122122211111111111111111111111", "positions_angstrom": [[4.75, 7.036, 8.567], [2.42, 5.132, 5.821], [0.911, 1.338, 6.086], [9.968, 1.146, 5.317], [8.073, 0.852, 11.878], [7.262, 5.587, 9.241], [4.015, 5.354, 6.199], [6.361, 6.863, 8.777], [9.177, 10.267, 5.75], [10.036, 7.924, 9.479], [4.689, 1.488, 11.864], [8.077, 5.046, 7.92], [0.482, 2.422, 12.105], [3.855, 0.551, 10.842], [7.666, 6.98, 13.736], [9.125, 7.542, 10.738], [3.002, 4.397, 10.286], [8.256, 6.246, 10.38], [4.455, 0.862, 9.33], [2.041, 8.722, 9.581], [1.795, 4.726, 9.316], [4.184, 5.686, 7.808], [3.106, 8.21, 10.745], [8.884, 2.545, 8.032], [4.571, 6.675, 5.411], [6.017, 2.934, 6.174], [1.333, 4.062, 6.415], [7.553, 2.197, 11.084], [2.433, 7.482, 11.973], [5.926, 3.133, 14.871], [4.038, 9.481, 11.169], [9.097, 10.41, 7.39], [10.203, 3.648, 11.355], [2.568, 8.235, 5.43], [2.255, 0.828, 11.121], [8.727, 3.839, 7.059], [10.421, 10.252, 12.047], [6.906, 1.488, 9.765], [7.56, 3.459, 5.969], [7.198, 7.057, 15.298], [10.188, 4.301, 6.421], [6.783, 2.964, 12.286], [1.618, 2.688, 5.58], [0.97, 7.788, 8.783], [1.538, 6.281, 8.916], [9.111, 10.394, 11.082], [4.386, 8.223, 7.507], [8.822, 3.104, 10.73], [6.209, 0.022, 7.426], [9.676, 0.621, 9.776], [0.701, 8.116, 7.248], [10.209, 9.089, 5.23], [0.444, 4.3, 10.113], [1.118, 0.913, 12.285], [6.171, 10.5, 5.796], [0.667, 1.459, 7.686], [6.376, 4.481, 9.977], [4.626, 4.72, 13.169], [4.129, 7.186, 10.017], [5.818, 1.536, 5.335], [7.659, 10.104, 5.22], [1.819, 3.884, 7.936], [4.148, 8.184, 5.884], [5.887, 1.155, 8.536], [1.2, 8.951, 5.944], [4.926, 4.071, 5.781], [9.696, 1.158, 8.276], [5.078, 9.391, 5.295], [7.584, 5.506, 15.743], [4.436, 3.819, 14.476], [1.77, 10.483, 5.956], [5.759, 2.565, 7.745], [9.458, 3.54, 14.916], [4.494, 2.476, 23.279], [0.494, 9.48, 21.69], [9.656, 2.126, 19.376], [5.727, 2.63, 18.302], [5.95, 9.464, 19.485], [7.16, 7.726, 22.176], [2.705, 9.764, 17.252], [4.497, 5.975, 23.278], [3.351, 0.727, 23.7], [7.996, 1.472, 17.2], [5.793, 7.725, 23.648], [0.749, 6.445, 17.059], [0.496, 5.978, 21.69], [5.745, 9.479, 21.692], [4.384, 8.319, 18.888], [0.542, 4.226, 23.645], [8.27, 2.476, 21.887], [8.273, 5.977, 21.885], [0.96, 2.596, 19.255], [5.69, 7.408, 15.741], [8.24, 8.111, 15.968], [7.209, 4.067, 20.203], [4.19, 6.015, 19.727], [5.79, 5.816, 18.551], [10.089, 9.945, 16.182], [8.601, 4.226, 23.698], [0.958, 6.404, 19.157], [5.742, 2.478, 21.692], [3.353, 7.727, 23.7], [1.342, 4.42, 19.952], [2.379, 7.537, 20.173], [0.491, 2.475, 21.687], [9.746, 2.475, 23.275], [3.35, 4.227, 23.703], [1.863, 0.859, 19.892], [5.792, 4.225, 23.648], [9.749, 9.475, 23.278], [6.86, 0.839, 20.024], [9.746, 5.975, 23.275], [0.544, 0.727, 23.647], [7.641, 5.838, 19.451], [1.909, 4.227, 22.174], [3.023, 9.477, 21.888], [1.037, 8.622, 16.492], [5.745, 5.976, 21.691], [7.054, 7.766, 20.046], [8.03, 4.218, 17.959], [0.866, 8.493, 18.52], [8.603, 0.728, 23.702], [4.496, 9.477, 23.277], [7.159, 0.726, 22.177], [0.46, 7.78, 14.676], [2.593, 9.486, 19.227], [4.59, 8.926, 16.449], [4.309, 0.288, 19.574], [3.02, 2.477, 21.889], [3.024, 5.975, 21.888], [4.794, 2.221, 19.914], [5.793, 0.728, 23.649], [1.909, 0.726, 22.173], [2.572, 5.82, 16.27], [4.048, 4.072, 20.0], [8.271, 9.477, 21.894], [1.911, 7.726, 22.174], [6.371, 9.594, 17.536], [8.602, 7.724, 23.702], [0.544, 7.728, 23.646], [7.159, 4.226, 22.174], [9.504, 6.133, 18.964], [8.095, 10.194, 16.408], [7.819, 2.364, 18.91], [4.839, 10.239, 15.134], [7.96, 4.519, 13.62], [2.873, 5.834, 18.278], [1.07, 6.33, 13.099], [1.408, 0.779, 13.839], [6.091, 4.258, 16.894], [1.156, 2.633, 14.946], [0.922, 3.152, 17.294], [9.927, 4.736, 12.507], [1.514, 4.909, 14.876], [9.219, 8.752, 13.822], [3.33, 2.678, 14.426], [8.329, 8.979, 11.017], [4.781, 3.822, 11.219], [9.918, 7.398, 12.122], [9.733, 4.74, 16.671], [7.674, -0.02, 14.548], [5.826, 1.09, 13.818], [4.206, 4.742, 15.846], [2.947, 7.676, 15.868]]}, "run_times": ["melt and quench of 2 cells with the learned potential PET-MAD, 64 runs (164 atoms): 1,919 to 4,267 s each on 4 vCPUs (AMD EPYC, Intel Xeon).", "r²SCAN relaxation in VASP, 128 runs (164 atoms): 941 to 3,904 s each on 16 vCPUs (AMD EPYC, Intel Xeon).", "HSE06 single point in VASP, 4 runs (164 atoms): 1,253 to 2,311 s each on 16 vCPUs (AMD EPYC, Intel Xeon)."]}